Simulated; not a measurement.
{"formula": "BaFe2(SeO3)4", "space_group": "P2/c", "property": "a calculation that gave no result", "of": {"calculation": "magnetocrystalline anisotropy", "settings": {"functional": "r2SCAN", "self-consistent": false}}, "method": {"name": "magnetocrystalline anisotropy, for the crystal as relaxed in r²SCAN+U (U = 2.5 eV on Fe)", "program": "dft"}, "notes": ["The remaining notes are on the crystal's structure and ground state.", "In our tests on oxides, the gap in r²SCAN with a U missed measured ones by 0.5 eV on average, and was about as often too wide as too narrow.", "r²SCAN+U can choose the wrong magnetic order, or give one to a crystal that really has none."], "structure": {"cell": {"a": 10.147, "b": 5.262, "c": 13.892, "beta": 130.37}, "sites": [["Ba", "2e", 0, 0.4333, 0.25], ["Fe", "2a", 0, 0, 0], ["Fe", "2b", 0.5, 0.5, 0], ["Se", "4g", 0.2529, 0.4946, 0.095], ["Se", "4g", 0.342, 0.0075, 0.8179], ["O", "4g", 0.0907, 0.3124, 0.9689], ["O", "4g", 0.1382, 0.0784, 0.1852], ["O", "4g", 0.1857, 0.2112, 0.5281], ["O", "4g", 0.2962, 0.2881, 0.852], ["O", "4g", 0.3501, 0.1938, 0.4178], ["O", "4g", 0.4214, 0.4481, 0.099]], "relaxed_in": "r²SCAN+U (U = 2.5 eV on Fe)", "starting_structure": "a measured one from the Crystallography Open Database"}, "ground_state": {"method": "r²SCAN+U", "program": "dft", "energy_above_hull_meV_per_atom": 0, "magnetic_order": "antiferromagnetic"}, "notes_on_the_results": {"notes": ["The anisotropy is not settled, since the spins' response to spin–orbit coupling comes out unstable. An unstable response may be the method's fault, or the calculated collinear order may be no minimum."]}, "run_times": {"this_calculation": ["r²SCAN single point with force-theorem magnetic anisotropy, stopped by an error, 3 runs (76 atoms, 16 k-points, spin-polarised): 5.6 to 9.9 min each on 16 vCPUs (AMD EPYC), summing to 22 min."]}}